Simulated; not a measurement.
{"formula": "Ni7Sn2SiP2", "space_group": "I4/mmm", "property": "relaxed structure and formation energy", "method": {"name": "r²SCAN", "program": "dft", "known_error": "On alloys and other crystals with few anions or none in our tests, it missed measured formation enthalpies by 0.05 eV per atom and volumes by 1.5% on average. Its competing phases and elements may have used any of our builds. Put on one zero, their energies agreed within 0.13 meV per atom in nine of ten, but about one magnetic run in fifty ended in another state."}, "notes": ["A learned potential took the relaxation's first steps, and DFT finished it. No distortion of lower symmetry was looked for, except any that an order of spins or orbitals brings, so the crystal may be unstable against one.", "The values with spin–orbit coupling rest on a further run, with no atom moved. All the others leave it out.", "The hull is built from a list of measured and predicted phases of these elements, in the same method. Most of those were relaxed by a learned potential and then loosely by DFT, which in a few left the potential's cell as it was.", "In our tests the cohesive energies of 22 transition metals missed by 0.4 eV per atom on average, and a compound carries its elements' errors in proportion.", "The states at the Fermi level are averaged over about 0.1 eV.", "A label such as Ni1 counts that element's sites, in the structure's order.", "Our list of phases has no other structure of this formula, so none was compared.", "r²SCAN puts grey tin, the reference for Sn, about 0.1 eV per atom too far below white tin, the metal (against the real difference in Mehl et al., arXiv:2010.07168). So a metal's formation energy can be about 0.1 eV too high for each Sn atom, as our fit to measured intermetallics also finds, with a wide scatter. That changes its energy above the hull only where elemental Sn is a competing phase."], "structure": {"cell": {"a": 3.511, "c": 27.652}, "sites": [["Ni", "2a", 0, 0, 0], ["Ni", "4e", 0, 0, 0.1883], ["Ni", "8g", 0, 0.5, 0.0625], ["Sn", "4e", 0, 0, 0.2891], ["Si", "2b", 0, 0, 0.5], ["P", "4e", 0, 0, 0.1102]], "relaxed_in": "r²SCAN", "before_relaxation": {"source": "a calculated one from the Alexandria database", "space_group": "I4/mmm", "cell": {"a": 3.545, "c": 27.992}, "sites": [["Ni", "2a", 0, 0, 0], ["Ni", "4e", 0, 0, 0.188], ["Ni", "8g", 0, 0.5, 0.0628], ["Sn", "4e", 0, 0, 0.289], ["Si", "2b", 0, 0, 0.5], ["P", "4e", 0, 0, 0.1105]]}}, "values": {"formation_energy_eV_per_atom": -0.345, "energy_above_hull_meV_per_atom": 93, "cohesive_energy_eV_per_atom": 4.56, "band_gap_eV": 0.0, "states_at_fermi_level_per_eV_per_atom": 0.3, "unenhanced_sommerfeld_coefficient_mJ_per_K2_per_mol_of_atoms": 0.7, "density_g_per_cm3": 7.19, "volume_Å3_per_atom": 14.2, "magnetic_order": "none", "formation_energy_with_spin_orbit_eV_per_atom": -0.344, "band_gap_with_spin_orbit_eV": 0.0, "states_at_fermi_level_with_spin_orbit_per_eV_per_atom": 0.3, "dimensions_of_bonding": 3, "is_polar": false, "nearest_neighbours_Å": {"Ni–P": 2.16, "Ni–Ni": 2.46, "Ni–Si": 2.46, "Ni–Sn": 2.56}, "neighbours": {"Ni1": "8 Ni at 2.46 Å and 4 Si at 2.48 Å [cuboctahedron]", "Ni2": "1 P at 2.16 Å and 5 Sn (4 at 2.56 and 1 at 2.79 Å)", "Ni3": "2 P at 2.20 Å (106° apart), 6 Ni (2 at 2.46 and 4 at 2.48 Å) and 2 Si at 2.46 Å", "Sn": "5 Ni (4 at 2.56 and 1 at 2.79 Å) [square pyramid]", "Si": "12 Ni (8 at 2.46 and 4 at 2.48 Å) [cuboctahedron]", "P": "5 Ni (1 at 2.16 and 4 at 2.20 Å)"}, "shortest_distances_of_other_pairs_Å": {"Sn–Sn": 3.29, "Si–Si": 3.51}, "lowest_mixture_of_other_formulas": [{"formula": "Ni6Si2P", "space_group": "P-62m", "share_of_atoms": 0.375, "formation_energy_eV_per_atom": -0.533, "structure_is_by_analogy": true}, {"formula": "Ni10Sn5P3", "space_group": "P-1", "share_of_atoms": 0.375, "formation_energy_eV_per_atom": -0.371, "structure_is_from": "the Materials Project"}, {"formula": "Ni2SnP", "space_group": "Pnma", "share_of_atoms": 0.25, "formation_energy_eV_per_atom": -0.394, "structure_is_from": "the Materials Project"}], "energy_above_that_mixture_meV_per_atom": 93}, "notes_on_the_results": {"notes": ["The formation energy is relative to ferromagnetic fcc Ni, grey Sn, diamond Si and black P (measured enthalpies usually start from red P or else from white P, which lies higher).", "No lower state came from starting with parallel spins."]}, "run_times": {"relaxation_and_ground_state": ["The learned potential PET-OMat, first guess at the structure, which DFT may not use (12 atoms): 7 s on 4 vCPUs (Intel Xeon).", "r²SCAN single point, 5 runs (12 atoms): from 8 s (49 k-points, spin-polarised) to 26 s (512 k-points) on 4 vCPUs (Intel Xeon), summing to 79 s.", "r²SCAN relaxation (12 atoms, 256 k-points, 5 steps): 6 s on 16 vCPUs (AMD EPYC).", "r²SCAN single point with band energies (12 atoms, 256 k-points, bands at 151 k-points): 18 s on 16 vCPUs (Intel Xeon).", "r²SCAN single point with density of states (12 atoms, 144 k-points, 1,152-point k-mesh for the density of states): 13 s on 16 vCPUs (Intel Xeon).", "r²SCAN+SOC single point with density of states (12 atoms, 144 k-points, 1,152-point k-mesh for the density of states): 47 s on 16 vCPUs (Intel Xeon).", "Together these used 28 vCPU-minutes."]}}